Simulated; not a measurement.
{"formula": "TiPt", "space_group": "Pmma", "property": "the formation energy and the cohesive energy", "method": {"name": "the RPA on formation and cohesion, starting from the crystal as relaxed in r²SCAN", "program": "VASP 6.6.1", "as_run": ["VASP calculated the energy by the RPA, with exact exchange, on r²SCAN's orbitals, for the structure that r²SCAN relaxed, and moved no atom."], "by_quantity": ["formation energy: RPA; from hcp Ti", "cohesive energy: RPA"], "in_general": "Exact exchange plus correlation in the random-phase approximation (RPA), on r²SCAN's orbitals, for the relaxed crystal, its elements and most free atoms, without vibrations. It takes metals and magnets. In our tests it missed 41 measured formation enthalpies by 0.05 eV per atom on average, and r²SCAN by 0.07. Twelve light insulators' cohesive energies were 0.1 to 0.4 eV per atom below the measurements in Goldzak et al. (2022). VASP gives the exchange and correlation energies. In a second check, our DFT code repeats them for the crystal and most elements, but no free atom. Our own scripts combine and extrapolate runs with several cutoffs, k-meshes, boxes and frozen cores.", "caveats": ["The error is judged from the changes with the k-mesh and from tests against a second program. The cohesive energy's error also has an allowance for the free atoms, which is largest, and partly a guess, for an open d shell. Both errors leave out the RPA's own error.", "The RPA's orbitals, r²SCAN's and not PBEsol's, were chosen here partly because they matched measured energies and volumes slightly better, in tests that may have included this crystal."]}, "notes": ["VASP calculated the energy by the RPA, with exact exchange, on r²SCAN's orbitals, for the structure that r²SCAN relaxed, and moved no atom.", "The error is judged from the changes with the k-mesh and from tests against a second program. The cohesive energy's error also has an allowance for the free atoms, which is largest, and partly a guess, for an open d shell. Both errors leave out the RPA's own error. Between two forms of one formula the elements cancel, which usually leaves an error of 0.01 to 0.025 eV per atom. The calculations went as far as 96 k-points for TiPt, with reduced cutoffs on the finest mesh."], "values": {"formation_energy_by_the_RPA_in_eV_per_atom": "-0.96 (from hcp Ti)", "cohesive_energy_by_the_RPA_in_eV_per_atom": 6.05}, "structure": {"cell": {"a": 4.594, "b": 2.774, "c": 4.854}, "sites": [["Ti", "2e", 0.25, 0, 0.1992], ["Pt", "2f", 0.25, 0.5, 0.687]], "relaxed_in": "r²SCAN", "starting_structure": "a calculated one from the Materials Project"}, "notes_on_the_results": {"notes": ["Formation energy by the RPA: −0.96 ± 0.03 eV per atom, from hcp Ti (space group P6_3/mmc) and fcc Pt (space group Fm-3m), whose energies were found beforehand. Solid Ti and Pt are as r²SCAN+rVV10 relaxed them.", "r²SCAN itself gives a formation energy of −0.998 eV per atom, from ω-Ti (space group P6/mmm, lower in r²SCAN than its usual form). From the RPA's forms of the elements it would give about −1.01.", "Cohesive energy by the RPA: 6.05 ± 0.33 eV per atom, from free atoms, without zero-point motion. For comparison, it gives 4.6 ± 0.6 for hcp Ti and 5.6 ± 0.3 for fcc Pt, in eV per atom.", "r²SCAN itself gives a cohesive energy of 6.18 eV per atom. All of these leave out spin–orbit coupling, which lowers a free atom of Pt, whose shell is open. That alone would make a measured cohesive energy lower, by up to about 0.29 eV per atom.", "TiPt was run without spin, as is any gapless alloy with at most 0.5 μB on an atom and a net 0.15 per atom, and the error has no allowance for its moments."], "on_the_method": {"uncertainty_of_the_calculation": {"formation energy": "0.03 eV per atom", "cohesive energy": "0.33 eV per atom"}}}, "run_times": {"this_calculation": ["Choice of k-meshes: 1 s on 4 vCPUs (AMD EPYC).", "VASP, r²SCAN ground state (4 atoms, 3,456 k-points): 7.1 min on 16 vCPUs (AMD EPYC).", "VASP, RPA@r²SCAN total energy with its ground state (4 atoms, 16 k-points, 460 eV cutoff, all bands, 307 eV response cutoff): 20 min on 16 vCPUs (AMD EPYC).", "VASP, RPA@r²SCAN total energy at reduced cutoffs with its ground state, 2 runs (4 atoms, 380 eV cutoff, bands to 220 eV, 150 eV response cutoff): 4.6 min (16 k-points) and 6.0 min (45 k-points) on 16 vCPUs (AMD EPYC).", "VASP, RPA@r²SCAN total energy at reduced cutoffs with its ground state (4 atoms, 96 k-points, 380 eV cutoff, bands to 220 eV, 150 eV response cutoff): 11 min on 32 vCPUs (AMD EPYC).", "Together these used 16 vCPU-hours."]}}